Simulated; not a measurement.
{"series": "Core levels after adsorption of the dimethylaminosilanes on amorphous HfO₂ with 6.7 OH per nm²", "what_changes": "the number of amino groups", "about": "These values are gathered from the members' own records, and the series may have further members that aren't given here. A pair of members is compared in the methods that have both. The methods disagree on it if two put it in opposite orders, each by more than any stated margin, and it's otherwise too close to tell if one is within that margin. Signs are counted likewise. A percentage is null where the mean size is within the margin. Agreement between methods doesn't show that they're right.", "quantities": [{"quantity": "Si 2p3/2 binding energy from the clean face's vacuum level, in eV", "methods_and_checks": ["Plane-wave PAW DFT in VASP 6.6.1, as the difference of total energies with and without a core hole, corrected on a surface for the hole's periodic images. Each functional takes the same structure, which r²SCAN+rVV10 in our DFT code relaxed, mostly from a learned potential's proposal. Each element's binding energies are tied to one measured line, so the functionals' agreement on their size shows little, and it's their changes between members that test them. The runs have a frozen core, and on our test molecules r²SCAN's 2p shifts of Al, Si, P and S were on average 6 to 7% larger than all-electron PySCF's, by up to 0.6 eV, and some metals' were off by as large a share or more. A small shift whose initial- and final-state parts nearly cancel can be off by a larger one. A member with unlike atoms of an element gives the sort that its note names. Unless the quantity names an element, that atom can be of another element from one member to the next, as the one that binds comes first. Outside metals each face has its own zero, its vacuum level, so a change of binding energy between faces includes that of their potentials, and spectra wouldn't show it as it stands. Members can differ in their site and coverage, and their own records have the known errors."], "members": [{"member": "SiH3(NMe2)", "note": "2p3/2 of Si in SiH3(NMe2), bonded to 3 H and N; its sort is unchecked against measurements", "r²SCAN": 105.93, "HSE06": 105.98, "PBEsol": 105.82}, {"member": "SiH2(NMe2)2", "note": "2p3/2 of Si in SiH2(NMe2)2, bonded to 2 H and 2 N; its sort is unchecked against measurements", "r²SCAN": 105.87, "HSE06": 105.93, "PBEsol": 105.75}], "agreement": {"margin": 0.1, "all methods": {"on_each_member's_sign": {"agree": 2, "disagree": 0}, "on_each_pair's_order": {"agree": 0, "disagree": 0, "too_close_to_tell": 1}}, "HSE06 against r²SCAN": {"on_each_member's_sign": {"agree": 2, "disagree": 0}, "on_each_pair's_order": {"agree": 0, "disagree": 0, "too_close_to_tell": 1}, "mean_difference": 0.055, "mean_absolute_difference_as_percent_of_the_mean_size": 0.1, "mean_absolute_difference_in_changes_between_members_as_percent_of_their_mean_size": null}, "PBEsol against r²SCAN": {"on_each_member's_sign": {"agree": 2, "disagree": 0}, "on_each_pair's_order": {"agree": 0, "disagree": 0, "too_close_to_tell": 1}, "mean_difference": -0.115, "mean_absolute_difference_as_percent_of_the_mean_size": 0.1, "mean_absolute_difference_in_changes_between_members_as_percent_of_their_mean_size": null}}}, {"quantity": "shift of the named atom's line from the free molecule's, in eV", "methods_and_checks": ["Plane-wave PAW DFT in VASP 6.6.1, as the difference of total energies with and without a core hole, corrected on a surface for the hole's periodic images. Each functional takes the same structure, which r²SCAN+rVV10 in our DFT code relaxed, mostly from a learned potential's proposal. Each element's binding energies are tied to one measured line, so the functionals' agreement on their size shows little, and it's their changes between members that test them. The runs have a frozen core, and on our test molecules r²SCAN's 2p shifts of Al, Si, P and S were on average 6 to 7% larger than all-electron PySCF's, by up to 0.6 eV, and some metals' were off by as large a share or more. A small shift whose initial- and final-state parts nearly cancel can be off by a larger one. A member with unlike atoms of an element gives the sort that its note names. Unless the quantity names an element, that atom can be of another element from one member to the next, as the one that binds comes first. Outside metals each face has its own zero, its vacuum level, so a change of binding energy between faces includes that of their potentials, and spectra wouldn't show it as it stands. Members can differ in their site and coverage, and their own records have the known errors."], "members": [{"member": "SiH3(NMe2)", "note": "2p3/2 of Si in SiH3(NMe2), bonded to 3 H and N; counted from free SiH3(NMe2)'s Si bonded to 3 H and N; its sort is unchecked against measurements", "r²SCAN": -0.78, "HSE06": -0.75, "PBEsol": -0.86}, {"member": "SiH2(NMe2)2", "note": "2p3/2 of Si in SiH2(NMe2)2, bonded to 2 H and 2 N; counted from free SiH2(NMe2)2's Si bonded to 2 H and 2 N; its sort is unchecked against measurements", "r²SCAN": -0.47, "HSE06": -0.45, "PBEsol": -0.53}], "agreement": {"margin": 0.1, "all methods": {"on_each_member's_sign": {"agree": 2, "disagree": 0}, "on_each_pair's_order": {"agree": 1, "disagree": 0}}, "HSE06 against r²SCAN": {"on_each_member's_sign": {"agree": 2, "disagree": 0}, "on_each_pair's_order": {"agree": 1, "disagree": 0}, "mean_difference": 0.025, "mean_absolute_difference_as_percent_of_the_mean_size": 4.0, "mean_absolute_difference_in_changes_between_members_as_percent_of_their_mean_size": 3.2}, "PBEsol against r²SCAN": {"on_each_member's_sign": {"agree": 2, "disagree": 0}, "on_each_pair's_order": {"agree": 1, "disagree": 0}, "mean_difference": -0.07, "mean_absolute_difference_as_percent_of_the_mean_size": 11.2, "mean_absolute_difference_in_changes_between_members_as_percent_of_their_mean_size": 6.5}}}, {"quantity": "N 1s binding energy from the clean face's vacuum level, in eV", "methods_and_checks": ["Plane-wave PAW DFT in VASP 6.6.1, as the difference of total energies with and without a core hole, corrected on a surface for the hole's periodic images. Each functional takes the same structure, which r²SCAN+rVV10 in our DFT code relaxed, mostly from a learned potential's proposal. Each element's binding energies are tied to one measured line, so the functionals' agreement on their size shows little, and it's their changes between members that test them. The runs have a frozen core, and on our test molecules r²SCAN's 2p shifts of Al, Si, P and S were on average 6 to 7% larger than all-electron PySCF's, by up to 0.6 eV, and some metals' were off by as large a share or more. A small shift whose initial- and final-state parts nearly cancel can be off by a larger one. A member with unlike atoms of an element gives the sort that its note names. Unless the quantity names an element, that atom can be of another element from one member to the next, as the one that binds comes first. Outside metals each face has its own zero, its vacuum level, so a change of binding energy between faces includes that of their potentials, and spectra wouldn't show it as it stands. Members can differ in their site and coverage, and their own records have the known errors."], "members": [{"member": "SiH3(NMe2)", "note": "1s of N in SiH3(NMe2), bonded to 2 C and Si, and to Hf of the surface; its sort is unchecked against measurements", "r²SCAN": 403.88, "HSE06": 403.96, "PBEsol": 403.96}, {"member": "SiH2(NMe2)2", "note": "1s of N in SiH2(NMe2)2, bonded to 2 C and Si, and to Hf of the surface; its sort is unchecked against measurements", "r²SCAN": 403.54, "HSE06": 403.61, "PBEsol": 403.6}], "agreement": {"margin": 0.1, "all methods": {"on_each_member's_sign": {"agree": 2, "disagree": 0}, "on_each_pair's_order": {"agree": 1, "disagree": 0}}, "HSE06 against r²SCAN": {"on_each_member's_sign": {"agree": 2, "disagree": 0}, "on_each_pair's_order": {"agree": 1, "disagree": 0}, "mean_difference": 0.075, "mean_absolute_difference_as_percent_of_the_mean_size": 0.0, "mean_absolute_difference_in_changes_between_members_as_percent_of_their_mean_size": 2.9}, "PBEsol against r²SCAN": {"on_each_member's_sign": {"agree": 2, "disagree": 0}, "on_each_pair's_order": {"agree": 1, "disagree": 0}, "mean_difference": 0.07, "mean_absolute_difference_as_percent_of_the_mean_size": 0.0, "mean_absolute_difference_in_changes_between_members_as_percent_of_their_mean_size": 5.9}}}, {"quantity": "C 1s binding energy from the clean face's vacuum level, in eV", "methods_and_checks": ["Plane-wave PAW DFT in VASP 6.6.1, as the difference of total energies with and without a core hole, corrected on a surface for the hole's periodic images. Each functional takes the same structure, which r²SCAN+rVV10 in our DFT code relaxed, mostly from a learned potential's proposal. Each element's binding energies are tied to one measured line, so the functionals' agreement on their size shows little, and it's their changes between members that test them. The runs have a frozen core, and on our test molecules r²SCAN's 2p shifts of Al, Si, P and S were on average 6 to 7% larger than all-electron PySCF's, by up to 0.6 eV, and some metals' were off by as large a share or more. A small shift whose initial- and final-state parts nearly cancel can be off by a larger one. A member with unlike atoms of an element gives the sort that its note names. Unless the quantity names an element, that atom can be of another element from one member to the next, as the one that binds comes first. Outside metals each face has its own zero, its vacuum level, so a change of binding energy between faces includes that of their potentials, and spectra wouldn't show it as it stands. Members can differ in their site and coverage, and their own records have the known errors."], "members": [{"member": "SiH3(NMe2)", "note": "1s of C in SiH3(NMe2), bonded to 3 H and N; its sort is unchecked against measurements", "r²SCAN": 290.48, "HSE06": 290.53, "PBEsol": 290.38}, {"member": "SiH2(NMe2)2", "note": "1s of C in SiH2(NMe2)2, bonded to 3 H and N; its sort is unchecked against measurements", "r²SCAN": 290.14, "HSE06": 290.18, "PBEsol": 290.04}], "agreement": {"margin": 0.1, "all methods": {"on_each_member's_sign": {"agree": 2, "disagree": 0}, "on_each_pair's_order": {"agree": 1, "disagree": 0}}, "HSE06 against r²SCAN": {"on_each_member's_sign": {"agree": 2, "disagree": 0}, "on_each_pair's_order": {"agree": 1, "disagree": 0}, "mean_difference": 0.045, "mean_absolute_difference_as_percent_of_the_mean_size": 0.0, "mean_absolute_difference_in_changes_between_members_as_percent_of_their_mean_size": 2.9}, "PBEsol against r²SCAN": {"on_each_member's_sign": {"agree": 2, "disagree": 0}, "on_each_pair's_order": {"agree": 1, "disagree": 0}, "mean_difference": -0.1, "mean_absolute_difference_as_percent_of_the_mean_size": 0.0, "mean_absolute_difference_in_changes_between_members_as_percent_of_their_mean_size": 0.0}}}, {"quantity": "shift from the substrate's own line, of a surface atom that the species has changed, in eV", "methods_and_checks": ["Plane-wave PAW DFT in VASP 6.6.1, as the difference of total energies with and without a core hole, corrected on a surface for the hole's periodic images. Each functional takes the same structure, which r²SCAN+rVV10 in our DFT code relaxed, mostly from a learned potential's proposal. Each element's binding energies are tied to one measured line, so the functionals' agreement on their size shows little, and it's their changes between members that test them. The runs have a frozen core, and on our test molecules r²SCAN's 2p shifts of Al, Si, P and S were on average 6 to 7% larger than all-electron PySCF's, by up to 0.6 eV, and some metals' were off by as large a share or more. A small shift whose initial- and final-state parts nearly cancel can be off by a larger one. A member with unlike atoms of an element gives the sort that its note names. Unless the quantity names an element, that atom can be of another element from one member to the next, as the one that binds comes first. Outside metals each face has its own zero, its vacuum level, so a change of binding energy between faces includes that of their potentials, and spectra wouldn't show it as it stands. Members can differ in their site and coverage, and their own records have the known errors."], "members": [{"member": "SiH3(NMe2)", "note": "4f7/2 of surface Hf bonded to 6 O, and to N of the species; its sort is unchecked against measurements", "r²SCAN": 0.24, "HSE06": 0.26, "PBEsol": 0.21}, {"member": "SiH2(NMe2)2", "note": "4f7/2 of surface Hf bonded to 6 O, and to N of the species; its sort is unchecked against measurements", "r²SCAN": 0.29, "HSE06": 0.32, "PBEsol": 0.26}], "agreement": {"margin": 0.1, "all methods": {"on_each_member's_sign": {"agree": 2, "disagree": 0}, "on_each_pair's_order": {"agree": 0, "disagree": 0, "too_close_to_tell": 1}}, "HSE06 against r²SCAN": {"on_each_member's_sign": {"agree": 2, "disagree": 0}, "on_each_pair's_order": {"agree": 0, "disagree": 0, "too_close_to_tell": 1}, "mean_difference": 0.025, "mean_absolute_difference_as_percent_of_the_mean_size": 9.4, "mean_absolute_difference_in_changes_between_members_as_percent_of_their_mean_size": null}, "PBEsol against r²SCAN": {"on_each_member's_sign": {"agree": 2, "disagree": 0}, "on_each_pair's_order": {"agree": 0, "disagree": 0, "too_close_to_tell": 1}, "mean_difference": -0.03, "mean_absolute_difference_as_percent_of_the_mean_size": 11.3, "mean_absolute_difference_in_changes_between_members_as_percent_of_their_mean_size": null}}}]}